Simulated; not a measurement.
{"material": "amorphous SiO₂/largely crystalline HfO₂ with an oxide layer of 75% Ga and 25% Pr", "family": "dipole layers between amorphous silica and largely crystalline hafnia", "design": {"dopant": "Ga", "codopant": "Pr", "share": 25}, "added_cations_1e14_per_cm2": {"Ga": 5.44, "Pr": 1.81}, "method": "Learned potentials made this structure. NEP89 quenched the two films, and PET-MAD relaxed them, and then, with every mass set to 25 u, melted the middle of the stack at 5000 K, held it at 3200 K for 4.5 ps, cooled it to 1400 K in 9 ps and then to 100 K, and relaxed it. r²SCAN in our DFT code at 500 eV (PAW, Γ point, dipole correction) then relaxed it for up to 12 steps, towards 0.12 eV/Å. Atoms tagged 0 stayed where the potentials put them, and those tagged 2 moved as one body. The undoped stacks' and crystalline oxides' values were calculated beforehand in our DFT code, with the same PAW files. A threshold shift is the vacuum step of a blank, which is the same stack with a layer of HfO₂, less this stack's. The learned potential is poor for open 4f shells, so it melted La in place of Pr, and only the DFT relaxation tells the two apart. There Pr is trivalent, with its 4f electrons held in the core, so their levels are left out of the gap.", "check_against_measurements": "This method missed its check: for six elements, differences between mean shifts were 0.32 V off, where 0.25 was allowed and predicting no change gives 0.44. That supports a large change's direction, and not its size. The other quantities are unchecked. No measured shift was compared for Ga. No measured shift was compared for Pr.", "limits": "There is no silicon channel, gate metal or fixed charge, and the layer was put at the interface by hand. The potentials have no explicit long-range electrostatics. PET-MAD's energies favour large dipoles more than r²SCAN's do, so it probably exaggerates differences between layers. The slab's free faces can set its gap. The melt's height is fixed by an assumed volume for each oxide, which the added thickness mostly repeats.", "note": "This is one small glass. Its step scatters from glass to glass by 0.6 to 1.2 V, depending on the layer, so only the mean of many is a prediction. A state's shares are as our DFT code divides it among the atoms, and another division would give other shares.", "caution": "Some of these results are doubtful; see the notes after them.", "zero_of_the_shifts": "The blank only adds HfO₂ to HfO₂, which should shift nothing, yet its vacuum step lies 0.26 ± 0.05 V from that of the stack with no layer, for an unknown cause. So the zero of these shifts is unsure by about that much, and those from the blank were mostly more negative than the measured ones. This layer's mean shift is negative from the blank and positive from the stack with no layer, so the calculation doesn't show which way it moves a threshold.", "threshold_shift_of_all_cells_V": {"mean": -0.034, "standard_error": 0.068, "cells": 127, "mean_from_the_stack_with_no_layer": 0.227}, "r2SCAN": {"vacuum_step_hafnia_less_silica_eV": -1.083, "slab_gap_eV": 3.827, "highest_filled_state_shares": {"O": 0.94, "Si": 0.02, "Hf": 0.0, "Pr": 0.01, "Ga": 0.03}, "lowest_empty_state_shares": {"O": 0.43, "Si": 0.01, "Hf": 0.49, "Pr": 0.01, "Ga": 0.06}, "threshold_shift_V": -0.92, "largest_force_left_eV_per_angstrom": 0.083, "dopants": {"Ga": {"effective_coordination_number": 4.36, "oxygen_bond_angstrom": 1.879, "share_of_its_oxygens_on_Si": 0.35, "share_of_its_oxygens_on_Hf": 0.5}, "Pr": {"effective_coordination_number": 4.44, "oxygen_bond_angstrom": 2.386, "share_of_its_oxygens_on_Si": 0.4, "share_of_its_oxygens_on_Hf": 0.4}}, "Si_O_Si_bridges": 42, "oxygens_on_one_Si": 12, "O_O_bonds": 0}, "structure_from_the_learned_potentials": {"cell_angstrom": [10.5, 10.5, 30.0], "elements": "O O Si O Si Si Si O O O O Si O O O O O O O Si O Si O Si O Si Si O O Si O Si O O O O O Si O O Si O Si Si O O Si O O O O Si Si O O O Si O Si O O O O O O O O Si O Si Si O Hf O O Hf O Hf O O Hf O Hf O O O O O Hf Hf O O Hf O O O O Hf O O Hf O O O O O O O Hf Hf O O O O Hf O Hf O Hf Hf O O Hf Hf Hf O O Hf O O Hf O Hf O O O O Hf O Hf O O O O O O Pr Ga O O O Ga O Ga O Pr Ga Ga O O O O O Ga", "tags": "01110001101101101001010101101101101111000100010111111011000110001001110122111111122221211221121121211211112212212122222112221121222221112211212111111111111111111111", "positions_angstrom": [[1.367, 3.552, 9.511], [3.725, 3.232, 10.804], [6.764, 4.984, 10.089], [1.245, 2.83, 14.137], [2.68, 0.043, 7.716], [1.785, 3.06, 8.015], [7.221, 2.867, 6.4], [6.676, 9.491, 11.947], [1.47, 8.923, 12.215], [1.906, 1.447, 7.948], [3.513, 6.661, 12.234], [2.926, 8.192, 12.508], [5.672, 4.278, 9.103], [10.291, 3.693, 16.144], [5.112, 5.224, 13.743], [3.459, 10.0, 9.062], [0.157, 0.609, 13.153], [0.466, 3.497, 7.09], [2.461, 7.602, 9.042], [0.625, 3.378, 17.57], [6.526, 1.433, 5.999], [0.301, 5.511, 12.261], [8.234, 2.994, 7.752], [7.946, 9.752, 10.992], [9.153, 5.465, 7.022], [5.095, 6.323, 12.521], [9.21, 1.24, 12.803], [6.089, 9.77, 7.233], [8.53, 0.684, 11.434], [6.262, 9.091, 13.491], [8.081, 5.749, 9.34], [0.241, 8.479, 11.252], [9.276, 5.239, 11.844], [5.876, 3.805, 6.613], [8.347, 1.051, 14.159], [0.516, 6.888, 11.427], [5.924, 5.958, 11.155], [2.155, 3.387, 10.925], [10.291, 7.312, 8.335], [7.688, 7.738, 7.81], [4.943, 3.433, 7.923], [7.353, 0.655, 16.522], [8.811, 6.591, 8.143], [9.366, 3.856, 6.87], [3.839, 0.305, 6.568], [3.806, 8.838, 11.202], [5.399, 0.698, 6.965], [1.727, 1.955, 11.634], [6.302, 8.43, 18.085], [7.677, 4.172, 13.721], [1.511, 4.563, 11.816], [0.876, 4.193, 14.904], [8.37, 3.994, 12.291], [5.242, 8.067, 9.022], [7.354, 3.803, 11.033], [2.125, 4.824, 15.681], [3.756, 8.474, 9.594], [8.5, 3.417, 5.48], [6.584, 8.789, 8.4], [2.871, 0.823, 13.559], [6.32, 5.667, 18.242], [1.533, 9.385, 7.419], [3.312, 3.668, 7.713], [7.314, 9.8, 9.449], [5.107, 10.119, 13.825], [0.505, 9.265, 9.812], [5.182, 1.82, 8.155], [8.234, 10.423, 15.344], [9.428, 2.782, 12.439], [1.487, 1.54, 13.199], [1.046, 8.33, 8.598], [9.13, 8.699, 11.413], [8.422, 9.662, 22.985], [4.924, 0.598, 24.513], [5.562, 2.214, 12.96], [2.412, 6.093, 17.18], [5.251, 6.913, 20.295], [3.355, 3.055, 20.225], [0.978, 4.876, 18.139], [9.659, 8.12, 18.237], [10.319, 1.37, 20.291], [10.169, 5.53, 22.704], [1.417, 4.411, 22.989], [3.172, 0.274, 22.701], [3.17, 5.522, 22.695], [8.516, 1.59, 20.921], [10.172, 0.28, 22.693], [7.44, 9.176, 14.617], [3.126, 0.082, 20.237], [6.672, 6.998, 24.086], [1.42, 0.596, 24.514], [4.659, 1.675, 21.036], [6.577, 8.71, 20.299], [1.417, 3.039, 24.464], [4.476, 0.042, 16.57], [1.775, 2.35, 17.328], [4.916, 3.04, 24.468], [8.066, 6.974, 17.782], [3.169, 2.996, 22.507], [8.42, 9.383, 20.901], [6.603, 1.768, 20.531], [8.419, 5.85, 24.52], [6.719, 3.3, 19.304], [1.329, 9.617, 20.912], [10.168, 2.912, 18.874], [3.229, 7.34, 18.793], [10.17, 8.253, 22.507], [6.67, 8.251, 22.503], [10.171, 8.588, 20.202], [10.171, 7.0, 24.092], [4.921, 5.849, 24.509], [7.797, 7.065, 19.915], [10.172, 3.004, 22.506], [8.526, 4.649, 20.898], [3.172, 6.995, 24.082], [3.171, 8.248, 22.499], [10.172, 1.747, 24.087], [6.672, 0.279, 22.696], [6.672, 1.745, 24.091], [3.235, 6.139, 20.402], [2.307, 9.981, 18.505], [8.422, 0.597, 24.513], [1.421, 9.662, 22.985], [3.171, 1.745, 24.092], [10.304, 5.061, 19.914], [4.777, 9.504, 20.869], [8.42, 8.292, 24.459], [6.681, 5.254, 20.178], [4.92, 8.29, 24.457], [8.423, 3.038, 24.461], [4.92, 4.407, 22.988], [6.672, 5.526, 22.697], [8.421, 4.414, 22.991], [1.828, 1.708, 20.574], [7.399, 6.325, 16.017], [8.935, 5.269, 18.306], [1.423, 8.29, 24.458], [4.922, 9.661, 22.985], [1.33, 7.618, 16.722], [0.653, 9.406, 17.162], [1.423, 5.849, 24.515], [3.793, 1.583, 18.838], [6.666, 3.0, 22.51], [6.529, 0.162, 19.273], [5.861, 3.886, 15.814], [0.695, 6.809, 20.193], [7.694, 3.623, 17.088], [5.985, 3.532, 13.992], [5.84, 7.53, 13.34], [3.154, 8.438, 14.055], [4.793, 4.524, 20.936], [6.039, 10.327, 17.5], [3.395, 4.815, 18.938], [5.715, 5.773, 15.511], [0.294, 5.344, 13.903], [4.401, 1.131, 11.631], [2.925, 0.876, 17.336], [3.503, 10.062, 14.851], [1.659, 4.465, 20.837], [4.364, 6.542, 16.505], [1.98, 10.416, 15.963], [10.253, 10.395, 19.017], [9.612, 9.897, 15.965], [4.998, 7.04, 18.208]]}, "structure_after_r2SCAN": {"cell_angstrom": [10.5, 10.5, 30.0], "elements": "O O Si O Si Si Si O O O O Si O O O O O O O Si O Si O Si O Si Si O O Si O Si O O O O O Si O O Si O Si Si O O Si O O O O Si Si O O O Si O Si O O O O O O O O Si O Si Si O Hf O O Hf O Hf O O Hf O Hf O O O O O Hf Hf O O Hf O O O O Hf O O Hf O O O O O O O Hf Hf O O O O Hf O Hf O Hf Hf O O Hf Hf Hf O O Hf O O Hf O Hf O O O O Hf O Hf O O O O O O Pr Ga O O O Ga O Ga O Pr Ga Ga O O O O O Ga", "tags": "01110001101101101001010101101101101111000100010111111011000110001001110122111111122221211221121121211211112212212122222112221121222221112211212111111111111111111111", "positions_angstrom": [[1.367, 3.552, 9.511], [3.738, 3.137, 10.752], [6.777, 4.978, 10.065], [1.234, 2.805, 14.03], [2.68, 0.043, 7.716], [1.785, 3.06, 8.015], [7.221, 2.867, 6.4], [6.706, 9.483, 11.914], [1.438, 8.833, 12.226], [1.906, 1.447, 7.948], [3.515, 6.643, 12.15], [2.916, 8.149, 12.485], [5.672, 4.278, 9.103], [10.216, 3.707, 15.962], [5.117, 5.151, 13.592], [3.459, 10.0, 9.062], [0.148, 0.567, 13.095], [0.466, 3.497, 7.09], [2.461, 7.602, 9.042], [0.548, 3.426, 17.392], [6.526, 1.433, 5.999], [0.328, 5.479, 12.136], [8.234, 2.994, 7.752], [7.974, 9.718, 10.961], [9.153, 5.465, 7.022], [5.095, 6.304, 12.44], [9.228, 1.221, 12.693], [6.089, 9.77, 7.233], [8.61, 0.64, 11.314], [6.23, 9.066, 13.427], [8.081, 5.749, 9.34], [0.235, 8.431, 11.221], [9.318, 5.18, 11.701], [5.876, 3.805, 6.613], [8.286, 1.045, 13.989], [0.536, 6.839, 11.272], [5.945, 5.984, 11.087], [2.179, 3.345, 10.895], [10.291, 7.312, 8.335], [7.688, 7.738, 7.81], [4.943, 3.433, 7.923], [7.309, 0.768, 16.372], [8.811, 6.591, 8.143], [9.366, 3.856, 6.87], [3.839, 0.305, 6.568], [3.784, 8.854, 11.197], [5.399, 0.698, 6.965], [1.674, 1.919, 11.541], [6.228, 8.49, 17.833], [7.715, 4.151, 13.646], [1.586, 4.548, 11.788], [0.835, 4.182, 14.75], [8.4, 3.97, 12.215], [5.242, 8.067, 9.022], [7.351, 3.784, 10.989], [2.086, 4.814, 15.515], [3.756, 8.474, 9.594], [8.5, 3.417, 5.48], [6.584, 8.789, 8.4], [2.867, 0.798, 13.419], [6.243, 5.725, 18.007], [1.533, 9.385, 7.419], [3.312, 3.668, 7.713], [7.314, 9.8, 9.449], [5.049, 10.083, 13.684], [0.505, 9.265, 9.812], [5.182, 1.82, 8.155], [8.171, 10.483, 15.217], [9.458, 2.757, 12.335], [1.467, 1.509, 13.105], [1.046, 8.33, 8.598], [9.124, 8.631, 11.387], [8.328, 9.732, 22.737], [4.83, 0.667, 24.264], [5.724, 2.116, 12.826], [2.349, 6.135, 16.966], [5.174, 6.973, 20.044], [3.268, 3.121, 19.972], [0.895, 4.929, 17.933], [9.587, 8.171, 18.01], [10.24, 1.42, 20.075], [10.076, 5.599, 22.456], [1.324, 4.48, 22.741], [3.078, 0.344, 22.452], [3.076, 5.591, 22.446], [8.432, 1.645, 20.702], [10.078, 0.349, 22.444], [7.351, 9.193, 14.604], [3.051, 0.154, 20.021], [6.578, 7.067, 23.838], [1.326, 0.666, 24.265], [4.568, 1.744, 20.81], [6.488, 8.757, 20.06], [1.323, 3.108, 24.215], [4.416, 0.101, 16.377], [1.694, 2.395, 17.165], [4.823, 3.109, 24.219], [7.995, 7.025, 17.538], [3.076, 3.065, 22.259], [8.326, 9.445, 20.66], [6.523, 1.824, 20.308], [8.325, 5.919, 24.271], [6.664, 3.344, 19.068], [1.226, 9.71, 20.675], [10.061, 2.962, 18.661], [3.149, 7.406, 18.568], [10.076, 8.322, 22.258], [6.577, 8.32, 22.254], [10.07, 8.658, 19.966], [10.078, 7.069, 23.843], [4.827, 5.918, 24.26], [7.711, 7.125, 19.668], [10.078, 3.073, 22.257], [8.435, 4.727, 20.664], [3.078, 7.064, 23.834], [3.077, 8.317, 22.25], [10.079, 1.816, 23.839], [6.579, 0.348, 22.447], [6.578, 1.814, 23.842], [3.142, 6.2, 20.165], [2.242, 10.034, 18.291], [8.328, 0.666, 24.265], [1.327, 9.731, 22.736], [3.078, 1.814, 23.843], [10.22, 5.137, 19.697], [4.691, 9.566, 20.631], [8.327, 8.361, 24.211], [6.598, 5.304, 19.931], [4.826, 8.359, 24.208], [8.329, 3.108, 24.213], [4.827, 4.476, 22.74], [6.578, 5.595, 22.449], [8.328, 4.483, 22.743], [1.744, 1.791, 20.329], [7.362, 6.273, 15.805], [8.867, 5.341, 18.099], [1.329, 8.359, 24.209], [4.828, 9.73, 22.736], [1.257, 7.655, 16.51], [0.599, 9.449, 16.967], [1.329, 5.918, 24.266], [3.743, 1.646, 18.608], [6.572, 3.069, 22.262], [6.45, 0.211, 19.064], [5.818, 3.831, 15.667], [0.602, 6.885, 19.963], [7.704, 3.667, 16.896], [6.012, 3.464, 13.854], [5.823, 7.502, 13.282], [3.149, 8.376, 14.032], [4.701, 4.589, 20.689], [5.974, 10.393, 17.298], [3.314, 4.891, 18.692], [5.663, 5.702, 15.376], [0.25, 5.345, 13.774], [4.39, 1.041, 11.591], [2.849, 0.934, 17.129], [3.466, 10.047, 14.732], [1.584, 4.546, 20.596], [4.305, 6.551, 16.286], [1.912, 10.476, 15.758], [10.172, 10.458, 18.782], [9.562, 9.978, 15.802], [4.92, 7.1, 17.976]]}, "notes_on_the_results": {"known_limit": "Where our DFT code holds a lanthanide's 4f shell in the core, it uses pslibrary's PAW files with an added f projector. That projector was set by agreement with VASP, so a repeat in VASP isn't wholly independent. "}, "run_times": ["melt and quench of 2 cells with the learned potential PET-MAD, 64 runs (164 atoms): 2,189 to 5,315 s each on 4 vCPUs (AMD EPYC, Intel Xeon).", "r²SCAN relaxation in our DFT code, 127 runs (164 atoms): 112 to 1,288 s each on 16 vCPUs (AMD EPYC, Intel Xeon).", "HSE06 single point in our DFT code, 4 runs (164 atoms): 423 to 804 s each on 16 vCPUs (AMD EPYC, Intel Xeon).", "r²SCAN relaxation in our DFT code (164 atoms): 599 s on 16 vCPUs (AMD EPYC)."]}